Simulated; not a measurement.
{"property": "capture of carriers at a defect's level", "host": "α-Al₂O₃", "formula": "Al2O3", "space_group": "R-3c", "defect": "Hf on a site of Al next to a vacancy of Al", "symbol": "Hf_Al–v_Al", "level": "(+2/+1)", "series": ["Capture at the levels of Hf_Al–v_Al in α-Al₂O₃", "Capture at the (+2/+1) level of Hf_Al in α-Al₂O₃, alone and with a neighbouring defect", "Capture at the (+2/+1) level of v_Al in α-Al₂O₃, alone and with a neighbouring defect"], "method": "Every value is calculated by DFT, and not measured, in our plane-wave PAW DFT code. Each is under its method's name: the screened hybrid HSE06; DD-r²SCAN, which is r²SCAN with a share of 1/ε∞ = 0.322 of unscreened exact exchange; the middle-range hybrid HISS; or plain r²SCAN, whose gap is too narrow. The cell has 190 sites, on r²SCAN's lattice, with one mean-value k-point and smooth cutoffs centred on 510 eV (HSE06 and HISS) and 540 eV (DD-r²SCAN and r²SCAN). Each charge's start came from a search of many sites, shapes and spins in r²SCAN and HSE06, on an earlier build. HSE06 relaxed those starts. To find two states that a downhill path joins, one charge's structure is then given the other charge and relaxed. Each method relaxed both states at those spins, and followed each along the line through the minima, with closed shells kept unpolarised. Lower electronic states were searched for at both minima's structures, and not at the other points. The points take a looser SCF tolerance than the default, which moved a test's energy by under 0.2 meV. Where the carrier leaves its orbital on the defect, the difference of the two curves is extended as a straight line. Levels have Kumagai and Oba's correction (Phys. Rev. B 89, 195205), and count from that method's own band edges. The ions beyond the cell are added, as a second vibration that a point charge displaces, to the relaxation energies, Huang–Rhys factors, light, barriers and cross-sections. Cross-sections follow Alkauskas, Yan and Van de Walle (Phys. Rev. B 90, 075202), on each method's anharmonic curves. All take HSE06's electron–phonon coupling with the bands within 26 meV of the edge, uncorrected for the cell's charge, and a point charge's Sommerfeld factor at HSE06's harmonic mean mass. That analysis is by our own code. There is no spin–orbit coupling, dispersion term, vibrational entropy or narrowing of the gap by vibrations.", "lab_check": {"result": "This kind missed most of the marks that were set before it was compared with measurements. Only its levels passed. The figures are HSE06's, mostly for Si, Ge and GaN, and no gate oxide or silicon nitride was checked.", "levels": "Passed in HSE06 and DD-r²SCAN, and missed in the other two. 55 of 57 were found, and missed by 0.13 eV on average (10% of the gap), and by up to 0.67. DD-r²SCAN's missed by 0.13, HISS's by 0.18 and r²SCAN's by 0.28. Differences within a host missed by 0.14 eV, which is 90% of their mean size, though those over 0.2 eV had the right sign in 93% of pairs. The only three in oxides (Ga₂O₃ and ZnO) were all about 0.4 eV too shallow (34 to 71% of their depth). HSE06's gaps of GaN and AlN are 8% too narrow, and the other hybrids' 5 to 16% too wide. Oxides' gaps may be further off.", "relaxation_energies": "Missed. 20 were too large by 0.17 eV on average (53% of the measured mean), as an offset and not a factor, and the other hybrids' were larger still. In GaN about 0.07 eV of that comes from how the measured ones are defined. Changes within a host were good to 28%, and those over 0.1 eV had the right sign in 96% of pairs. Ten phonon energies were 37% too low, largely as they leave out the ions beyond the cell.", "light": "Missed. All 16 energies were too low, by 0.45 eV on average (17%; DD-r²SCAN's missed by 12% and HISS's by 11%) and by up to 1.3 in ZnO, though changes over 0.2 eV within a host all had the right sign. Ten widths in GaN were within 11% on average, but their order was unreliable.", "cross_sections": "Missed badly. 30 of 44 got a value. The 16 that release under three times their relaxation energy were off by a median factor of 10, and by up to 10⁵. The other 14 were off by a median factor of about 6,000, and by up to 10¹⁰ or more, nearly all too low, as were all 7 at attractive centres.", "barriers": "Missed. The cross-sections' own had a value for only 11, which missed by 0.02 eV on average, or as much as their size. Of the 16 classical barriers on the curves, 8 were under 0.1 eV, and the rest were 0.12 to 2.3 eV. So a high barrier or a small cross-section here doesn't show that the real capture is slow."}, "known_error": "A random sample, of 69 levels of 25 defects, was repeated in HSE06 in a cell about twice as large, at one k-point. In gaps over 2 eV the levels moved by 0.3% of the gap on average, the relaxation energies by 1.5% of their mean and the barriers by 5% of theirs. In narrower gaps those were 1.3%, 7% and 27%, the last mostly in a few cases. Cross-sections typically moved under twofold, but at worst by over 10⁵ (in Ge). By the later, fuller set of those repeats, about one in nine distances between the minima, and one in seven Huang–Rhys factors, moved by 10% or more. Searching 26 crossings in all coordinates changed their barriers by about 20% of their mean, and lowered 5 by over 0.1 eV. In a small cell, VASP's HSE06 repeated 172 sums of the two relaxation energies to 0.3% of their mean in the wider gaps, and to 0.5% in the narrower. In one more it ended in another electronic state, and was 55% higher. A barrier that rests on an extended curve is rough. Searching 61 defects again, with three times the random moves, found a lower state at 7 of their 183 stable charges (4%).", "definitions": "Q is the mass-weighted distance along the straight line from the higher charge's minimum (x = 0) to the lower's (x = 1). A charge's relaxation energy is its energy at the other's structure above its own minimum. Its phonon energy is from the cell's curvature along Q about that minimum, and its Huang–Rhys factor counts the phonons in its relaxation. A barrier on the curves is the least classical energy at which the two states meet, with the carrier at its band's edge. Tunnelling or a crossing off the line can make a real activation energy far lower, and a repulsive centre's field adds to it. Marcus's is (released − λ)²/4λ, for the mean relaxation energy λ, where the two are within twofold. A capture is inverted if it releases more than the final charge's relaxation energy. Light's energies are vertical ones, between the level and that band's edge. They're given where they lie in the gap and both charges keep the carrier on the defect, and don't show that it glows. A width is at half height, for a Gaussian. It takes one vibration along the line for all those in the cell, and so is narrower than they would give wherever soft and stiff ones both take part. A cross-section is for direct capture by many phonons alone, into one final structure, and is the coefficient over √(3kT/m), with the density-of-states mass. It leaves out capture through excited or hydrogen-like states, other vibrations, Auger capture and light, so a real one can be far larger. The carrier is taken to be in its band, though many oxides trap holes by themselves. A host's atom between the sites, with an empty site beside it, has sometimes just swung aside by about 1 Å, with its bonds whole. A small v is a vacancy.", "notes_with_values_in_HSE06_unless_they_name_another_method": ["Some of these results are doubtful; see the notes after them."], "band_gap_eV": {"HSE06": 8.11, "DD-r²SCAN": 10.15, "HISS": 9.45, "r²SCAN": 7.15}, "level_above_valence_band_eV": {"HSE06": 0.41, "DD-r²SCAN": 1.49, "HISS": 0.94, "r²SCAN": -0.22}, "distance_between_the_minima_u½Å": {"HSE06": 1.99, "DD-r²SCAN": 2.04, "HISS": 2.04, "r²SCAN": 1.76}, "longest_move_of_an_atom_Å": {"HSE06": 0.19, "DD-r²SCAN": 0.21, "HISS": 0.21, "r²SCAN": 0.14}, "part_of_each_relaxation_energy_from_ions_beyond_the_cell_eV": 0.39, "states": [{"charge": 2, "net_spin_μB": 4, "structure_in_HSE06": "One Hf lies on a 6-fold site of Al, with 6 O at 1.93 to 2.23 Å. A 6-fold site of Al is empty, 2.57 Å from the Hf.", "relaxation_is_a_rough_one_from_an_extended_curve_in": "HSE06 and r²SCAN", "relaxation_energy_eV": {"HSE06": 1.22, "DD-r²SCAN": 1.6, "HISS": 1.58, "r²SCAN": 0.67}, "phonon_energy_meV": {"HSE06": 46, "DD-r²SCAN": 50, "HISS": 50, "r²SCAN": 34}, "Huang_Rhys_factor": {"HSE06": 22.0, "DD-r²SCAN": 28.0, "HISS": 27.0, "r²SCAN": 12.0}}, {"charge": 1, "net_spin_μB": 3, "structure_in_HSE06": "One Hf lies 0.31 Å from a 6-fold site of Al, with 6 O at 1.92 to 2.26 Å. A 6-fold site of Al is empty, 2.50 Å from the Hf.", "relaxation_energy_eV": {"HSE06": 1.26, "DD-r²SCAN": 1.66, "HISS": 1.67, "r²SCAN": 0.79}, "phonon_energy_meV": {"HSE06": 49, "DD-r²SCAN": 53, "HISS": 53, "r²SCAN": 41}, "Huang_Rhys_factor": {"HSE06": 21.0, "DD-r²SCAN": 28.0, "HISS": 28.0, "r²SCAN": 13.0}}], "electron_capture": {"reaction": "Hf_Al–v_Al(+2) + e⁻ → Hf_Al–v_Al(+1)", "centre": "attractive", "energy_released_eV": {"HSE06": 7.7, "DD-r²SCAN": 8.66, "HISS": 8.51, "r²SCAN": 7.38}, "barrier_rests_on_an_extended_curve_in": "DD-r²SCAN, HISS and r²SCAN", "barrier_on_the_curves_eV": {"HSE06": "not found, as the level stops moving", "DD-r²SCAN": "over 2.5", "HISS": "over 2.5", "r²SCAN": "over 2.5"}, "Marcus's_barrier_eV": {"HSE06": "over 2.5", "DD-r²SCAN": "over 2.5", "HISS": "over 2.5", "r²SCAN": "over 2.5"}, "emitted_light_eV": {"HSE06": 6.45, "DD-r²SCAN": 7.0, "HISS": 6.84, "r²SCAN": 6.58}, "its_width_at_0_K_eV": {"HSE06": 0.56, "DD-r²SCAN": 0.73, "HISS": 0.73, "r²SCAN": 0.53}, "doubts_on_the_cross_section": "The coupling along the line is very weak, as it is where symmetry forbids it, so other vibrations, or a band just past the edge, may carry the capture. An attractive centre often captures much faster through its hydrogen-like states.", "direct_multiphonon_cross_section_at_300_K_cm²": {"DD-r²SCAN": "under 1e-24", "HISS": "under 1e-24", "r²SCAN": "under 1e-24"}, "in_HSE06": {"coupling_eV_per_u½Å": 0.0028, "coupling_taken_at": "Hf_Al–v_Al(+2)", "Sommerfeld_factor_at_300_K": 20.0}}, "hole_capture": {"reaction": "Hf_Al–v_Al(+1) + h⁺ → Hf_Al–v_Al(+2)", "centre": "repulsive", "energy_released_eV": {"HSE06": 0.41, "DD-r²SCAN": 1.49, "HISS": 0.94, "r²SCAN": -0.22}, "barrier_on_the_curves_eV": {"DD-r²SCAN": 0.0, "HISS": 0.08}, "Marcus's_barrier_eV": {"HSE06": 0.14, "DD-r²SCAN": 0.0, "HISS": 0.07, "r²SCAN": 0.31}, "absorbed_light_that_frees_the_carrier_eV": {"HSE06": 1.67, "DD-r²SCAN": 3.15, "HISS": 2.61, "r²SCAN": 0.57}, "direct_multiphonon_cross_section_at_300_K_cm²": {"HSE06": 9.2e-20, "DD-r²SCAN": 1.6e-17, "HISS": 1.5e-18, "r²SCAN": 4.2e-23}, "its_range_among_the_hybrids_in_decades": 2.2, "in_HSE06": {"coupling_eV_per_u½Å": 0.036, "coupling_taken_at": "Hf_Al–v_Al(+2)", "Sommerfeld_factor_at_300_K": 0.0013, "coefficient_at_300_K_cm³_per_s": 7.3e-13, "cross_section_cm²": {"150 K": 3.5e-21, "450 K": 6e-19}, "its_activation_energy_near_300_K_eV": 0.13}}, "agreement_between_methods": {"the_level_lies": {"in the gap's lower half": "HSE06, DD-r²SCAN and HISS", "outside the gap": "r²SCAN"}, "the_lower_barrier_on_the_curves_is": {"the hole's": "DD-r²SCAN, HISS and r²SCAN"}, "the_electron's_capture_is": {"inverted": "HSE06, DD-r²SCAN, HISS and r²SCAN"}, "the_hole's_capture_is": {"not inverted": "HSE06, DD-r²SCAN, HISS and r²SCAN"}, "range_of_λ_among_the_hybrids_as_percent_of_its_mean": 26}, "atoms_in_HSE06": {"orbital_that_takes_the_carrier": "By Löwdin's projections at x = 0.5 and one k-point, which can make like atoms differ, it has 63% on O8 (mostly p) and 11% on O14 (mostly p), and 5% on the half of the atoms that is furthest from the defect.", "bonds_and_near_distances_that_change_most_Å_from_+2_to_+1": ["O8–Hf1 3.173 → 2.957", "Al2–O11 1.921 → 2.084", "O8–Al1 2.051 → 1.896", "O8–Al2 1.902 → 1.794", "O5–O8 4.165 → 4.060", "Al3–O8 1.914 → 1.817", "Al3–O12 1.860 → 1.944", "O1–O2 2.992 → 3.061", "O8–O2 3.030 → 2.965"], "shortest_distances_between_a_vacancy's_neighbours_Å": ["O–O 2.49 → 2.51 (2.53 in the perfect crystal)", "O–O 2.65 → 2.60 (2.53 in the perfect crystal)", "O–O 2.79 → 2.75 (2.53 in the perfect crystal)", "O–O 2.83 → 2.80 (2.73 in the perfect crystal)", "O–O 2.84 → 2.82 (2.62 in the perfect crystal)", "O–O 2.94 → 2.92 (2.62 in the perfect crystal)"], "columns": "atom | place at x = 0, in Å from the defect's middle | move to x = 1, in Å | moments at x = 0 and 1, in μB | Bader charges likewise", "nearest_atoms": ["Hf1 | -0.01 -1.26 0.26 | 0.04 0.07 0.00 | 0.01 0.00 | 2.74 2.74", "O1 | -0.83 0.20 1.24 | -0.08 -0.02 -0.02 | 0.04 0.02 | -1.52 -1.53", "O2 | 0.79 -0.24 -1.24 | -0.01 -0.01 -0.06 | 0.05 0.02 | -1.52 -1.53", "O3 | 1.78 -1.58 1.10 | 0.01 -0.02 0.00 | 0.01 0.00 | -1.61 -1.61", "O4 | 1.03 2.79 -1.11 | 0.00 0.01 0.00 | 0.76 0.74 | -1.03 -1.04", "O5 | -1.86 1.37 -1.11 | -0.01 0.00 -0.01 | 0.74 0.74 | -1.04 -1.04", "O6 | -0.95 -2.92 1.08 | 0.01 0.03 0.00 | 0.00 0.00 | -1.63 -1.64", "O7 | -1.52 -1.52 -1.16 | 0.01 0.01 0.01 | 0.00 0.00 | -1.63 -1.64", "O8 | 1.58 1.31 1.24 | -0.10 -0.09 -0.06 | 0.75 0.02 | -1.04 -1.68", "O9 | 0.78 -2.79 -1.15 | 0.00 0.00 0.00 | 0.00 0.00 | -1.66 -1.67", "O10 | -0.85 2.68 1.31 | 0.00 0.00 -0.03 | 0.66 0.69 | -1.11 -1.09", "Al1 | -0.05 1.27 2.50 | 0.07 -0.01 -0.10 | 0.02 0.01 | 2.59 2.59", "Al2 | 2.46 2.64 0.21 | -0.11 -0.13 0.08 | 0.03 0.01 | 2.59 2.59", "Al3 | 2.51 -0.18 2.01 | -0.06 0.09 -0.03 | 0.01 0.00 | 2.59 2.59", "O11 | 3.08 3.89 -1.10 | -0.01 -0.02 0.00 | 0.11 0.13 | -1.64 -1.62", "O12 | 3.13 -1.40 3.27 | 0.00 0.01 -0.01 | 0.00 0.00 | -1.72 -1.72", "O13 | -1.45 3.97 3.19 | 0.00 0.01 0.01 | 0.22 0.18 | -1.55 -1.58", "O14 | 3.12 1.16 3.21 | 0.03 -0.02 0.07 | 0.11 0.00 | -1.65 -1.73"]}, "curves_in_HSE06": {"columns": "x | Q in u½Å | the cell's energy in eV above its own minimum, of Hf_Al–v_Al(+2) | of Hf_Al–v_Al(+1). Brackets mark a point that the curve leaves out, as one charge's electrons are changing their state there or before it, and a dash one that wasn't obtained.", "points": ["-1.57 | -3.11 | 2.607 | –", "-1.16 | -2.30 | 1.406 | –", "-0.77 | -1.53 | 0.607 | (1.830)", "-0.39 | -0.77 | 0.149 | 1.253", "0.00 | 0.00 | 0.000 | 0.861", "0.25 | 0.50 | 0.060 | 0.563", "0.50 | 0.99 | 0.231 | 0.267", "0.75 | 1.49 | 0.486 | 0.069", "1.00 | 1.99 | (0.709) | 0.000", "1.36 | 2.70 | (0.915) | 0.149", "1.72 | 3.41 | – | 0.609", "2.07 | 4.12 | – | 1.410", "2.44 | 4.85 | – | 2.611"]}, "host_crystal": {"primitive_cell_Å": ["-4.7596 0.0000 0.0000", "2.3798 -4.1219 0.0000", "-2.3798 1.3740 4.3321"], "supercell_matrix": [[-2, -3, -1], [0, 2, -1], [3, 0, -1]], "nearest_image_Å": 12.7, "means_over_directions_in_r²SCAN": {"optical_permittivity": 3.1, "static_permittivity": 10.1, "mean_longitudinal_optical_phonon_meV": 108}, "masses_of_one_band_and_valley_in_HSE06": {"electron": {"density_of_states": 0.38, "harmonic_mean": 0.38}, "hole": {"density_of_states": 2.1, "harmonic_mean": 0.9}}}, "notes_on_the_results": {"notes_with_values_in_HSE06_unless_they_name_another_method": ["In the search for starts Hf_Al–v_Al(+2) had another spin within 0.1 eV, so its spin is undecided.", "In the search for starts Hf_Al–v_Al(+1) had another spin within 0.1 eV, so its spin is undecided.", "In HSE06 the level stops moving along the line before it reaches the conduction band. An excited state, which an extended curve may follow, or other motions could still take it there, so this doesn't show that electrons are captured slowly.", "In HSE06 the carrier moves to other atoms on the way to the conduction band, and the curves follow it. Its first orbital might still reach the band.", "In r²SCAN the level lies outside the gap, so one of the two charges would give up its carrier to a band."]}, "run_times": ["HSE06 relaxation and search for lower electronic states in our DFT code, 3 runs (189 atoms): 29 to 35 s each on one H100.", "HSE06 in our DFT code: both charges' relaxations, the points of both curves, and the searches for lower electronic states (189 atoms): 233 s on one H100.", "HSE06 relaxation of the perfect supercell, and band edges in the primitive cell, in our DFT code (190 atoms): 22 s on one H200.", "HSE06 electron–phonon couplings with the band edges in our DFT code (189 atoms): 153 s on one H100.", "DD-r²SCAN in our DFT code: both charges' relaxations, the points of both curves, and the searches for lower electronic states (189 atoms): 317 s on one H100.", "DD-r²SCAN relaxation of the perfect supercell, and band edges in the primitive cell, in our DFT code (190 atoms): 14 s on one H200.", "HISS in our DFT code: both charges' relaxations, the points of both curves, and the searches for lower electronic states (189 atoms): 288 s on one H100.", "HISS relaxation of the perfect supercell, and band edges in the primitive cell, in our DFT code (190 atoms): 28 s on one H200.", "r²SCAN in our DFT code: both charges' relaxations, the points of both curves, and the searches for lower electronic states (189 atoms): 973 s on 32 vCPUs (AMD EPYC 9755).", "r²SCAN relaxation of the perfect supercell, and band edges in the primitive cell, in our DFT code (190 atoms): 12 s on 32 vCPUs (AMD EPYC)."]}